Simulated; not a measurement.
{"formula": "NaCuC2", "space_group": "P4/mmm", "property": "band gap", "method": {"name": "HSE06, without phonons or spin–orbit coupling, but for the values that name the coupling", "program": "dft", "known_error": "In our tests on 80 compounds of Cu or Ag, HSE06 missed the measured gap by 0.35 eV on average, and was usually too narrow."}, "values": {"band_gap_eV": 1.98, "gap_type": "indirect", "valence_top_at": "M", "conduction_bottom_at": "R", "least_direct_gap_eV": 2.13, "least_direct_gap_at": "R", "band_gap_with_spin_orbit_eV": 1.98}, "structure": {"cell": {"a": 3.725, "c": 4.913}, "sites": [["Na", "1a", 0, 0, 0], ["Cu", "1d", 0.5, 0.5, 0.5], ["C", "2h", 0.5, 0.5, 0.1266]], "relaxed_in": "r²SCAN", "starting_structure": "a calculated one from the Materials Cloud three-dimensional crystals database, as copied in the data set Massive Atomic Diversity"}, "ground_state": {"method": "r²SCAN", "program": "dft", "energy_above_hull_meV_per_atom": 283, "band_gap_eV": 1.05, "magnetic_order": "none"}, "notes_on_the_results": {"notes": ["Spin–orbit coupling doesn't change the gap in r²SCAN on this structure, and so is taken not to change HSE06's."]}, "run_times": {"this_property": ["HSE06 single point with band energies (4 atoms, 216 k-points, bands at 5 k-points): 8 s on 16 vCPUs (AMD EPYC).", "r²SCAN+SOC single point with band energies (4 atoms, 150 k-points, with a search for the band edges over many further k-points): 6 s on 4 vCPUs (AMD EPYC).", "Together these used 2.5 vCPU-minutes.", "Of these, the runs added for a study of the band edges with spin–orbit coupling (methods run: r²SCAN+SOC) used 24 vCPU-seconds.", "A calculation may also rest on runs that weren't added for it."]}}